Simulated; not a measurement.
{"formula": "C14H24Br3CoN4", "space_group": "P-1", "property": "Bader charges", "method": {"name": "r²SCAN+rVV10, with Bader's analysis of the density", "program": "our DFT code", "known_error": "In our tests on over 100 crystals, our DFT code's and VASP's mean charges of an element differed by 0.01 e in the median, and by about 0.3 e at most, in perchlorates, where our DFT code's match a calculation with all the electrons."}, "notes": ["Sites are numbered by element in the order of the structure's list, and are given only where an element's atoms differ by 0.05 e or more.", "A Bader charge is not an oxidation state: in a salt it's usually smaller, and in an alloy it also counts how the atoms share the space.", "Our own script averages the atoms' charges, and gives any maximum of the density on a bond between two like atoms of a non-metal or metalloid to those atoms."], "caution": "The crystal's structure or ground state is in some doubt; see the notes after the results.", "values": {"mean_charges_e": {"N": -1.23, "H": 0.07, "Co": 1.19, "C": 0.27, "Br": -0.56}, "charges_of_unlike_sites_e": {"H1": 0.06, "H2": 0.08, "H3": 0.09, "H4": 0.06, "H5": 0.07, "H6": 0.05, "H7": 0.09, "H8": 0.08, "H9": 0.08, "H10": 0.03, "H11": 0.08, "H12": 0.03, "C1": -0.06, "C2": 0.67, "C3": 0.67, "C4": 0.31, "C5": -0.06, "C6": 0.33, "C7": 0.03, "Br1": -0.73, "Br2": -0.47}, "mean_basin_volumes_Å3": {"N": 10.9, "H": 6.1, "Co": 8.1, "C": 8.5, "Br": 37.1}}, "structure": {"cell": {"a": 7.298, "b": 7.419, "c": 8.063, "alpha": 83.3, "beta": 83.36, "gamma": 87.25}, "sites": [["N", "2i", 0.0677, 0.8186, 0.8517], ["N", "2i", 0.1852, 0.9412, 0.1487], ["H", "2i", 0.0263, 0.7326, 0.4908], ["H", "2i", 0.0582, 0.5551, 0.6527], ["H", "2i", 0.1673, 0.3708, 0.3979], ["H", "2i", 0.1711, 0.5626, 0.9352], ["H", "2i", 0.2269, 0.0351, 0.524], ["H", "2i", 0.2365, 0.6652, 0.1995], ["H", "2i", 0.2813, 0.6568, 0.7411], ["H", "2i", 0.3922, 0.9017, 0.4079], ["H", "2i", 0.3974, 0.1447, 0.3875], ["H", "2i", 0.4261, 0.8845, 0.8882], ["H", "2i", 0.43, 0.7964, 0.2032], ["H", "2i", 0.4878, 0.6572, 0.9527], ["Co", "1a", 0, 0, 0], ["C", "2i", 0.029, 0.3273, 0.3836], ["C", "2i", 0.0413, 0.19, 0.2624], ["C", "2i", 0.1855, 0.0451, 0.2666], ["C", "2i", 0.2234, 0.6894, 0.8659], ["C", "2i", 0.3086, 0.0272, 0.4021], ["C", "2i", 0.3106, 0.7841, 0.1366], ["C", "2i", 0.3731, 0.7576, 0.9551], ["Br", "1h", 0.5, 0.5, 0.5], ["Br", "2i", 0.1929, 0.2119, 0.8228]], "relaxed_in": "r²SCAN+rVV10", "starting_structure": "a measured one from the Crystallography Open Database"}, "ground_state": {"method": "r²SCAN+rVV10", "program": "our DFT code", "energy_above_hull_meV_per_atom": 146, "magnetic_order": "none"}, "notes_on_the_results": {"notes": ["The remaining notes are on the crystal's structure and ground state.", "In our tests on crystals of molecules, so narrow a gap in r²SCAN+rVV10 was typically 40 to 50% narrower than HSE06's."]}, "run_times": {"this_property": ["Our DFT code, r²SCAN+rVV10 single point with Bader charges (46 atoms, 96 k-points): 34 s on 16 vCPUs (AMD EPYC)."]}}